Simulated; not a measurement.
{"formula": "Bi3O5", "space_group": "P-1", "property": "surface energy and band edges", "of": {"face": "(1 0 -1)", "terminations": ["half a plane of O, with Bi at 0.28 Å beneath it as cut", "half a plane of O, with Bi at 0.57 Å beneath it as cut"]}, "method": {"name": "r²SCAN on a slab", "program": "dft"}, "notes": ["The cut leaves half of one plane on each side, and a face that ends in a whole plane can have very different values.", "The cut breaks 8.6 Bi–O (2.05 to 2.46 Å) bonds per nm², besides 6.1 Bi–O (2.86 to 3.00 Å) contacts, for the two new faces together.", "The slab's two sides differ, so its energy and stress are their means, and any pair of numbers is in the order of the terminations.", "The slab is bare and stoichiometric. A learned potential (PET-OMat) chose its cut.", "The values leave out spin–orbit coupling.", "The remaining notes are on the crystal's structure and ground state.", "The gap in r²SCAN is typically 20 to 30% too narrow, by our tests."], "caution": "Some of these results are doubtful; see the notes after them.", "structure": {"cell": {"a": 5.748, "b": 6.689, "c": 8.087, "alpha": 69.87, "beta": 89.49, "gamma": 67.78}, "sites": [["Bi", "1a", 0, 0, 0], ["Bi", "1b", 0, 0, 0.5], ["Bi", "2i", 0.2915, 0.4031, 0.1604], ["Bi", "2i", 0.3288, 0.3581, 0.6457], ["O", "2i", 0.0712, 0.3017, 0.9735], ["O", "2i", 0.096, 0.3402, 0.3839], ["O", "2i", 0.1451, -0.0024, 0.768], ["O", "2i", 0.3573, 0.7228, 0.1444], ["O", "2i", 0.3922, 0.6845, 0.5502]], "relaxed_in": "r²SCAN", "starting_structure": "a calculated one from the Alexandria database", "slab": {"atoms": 160, "thickness_A": 23.1, "surface_cell": {"a": 8.81, "b": 13.38, "gamma": 78.7}}}, "values": {"mean_surface_energy_J_per_m2": null, "ionisation_energy_eV": null, "electron_affinity_eV": null}, "ground_state": {"method": "r²SCAN", "program": "dft", "energy_above_hull_meV_per_atom": 64, "magnetic_order": "none"}, "notes_on_the_results": {"notes": ["As cut, the slab has an electric field inside, from a polar cut or from charge that passes between its sides, and it wasn't relaxed. Another termination of this face needn't have one. Such a field tilts a slab's levels, and makes its energy depend on its thickness. So its figures are unreliable, and none is given as a value."], "on_the_method": {"known_error": "None applies, since it gives no value."}}, "run_times": {"this_property": ["The learned potential PET-OMat, first guess at the structure, which DFT may not use (16 atoms): 9 s on 4 vCPUs (AMD EPYC).", "The learned potential PET-OMat, screening and relaxations of candidate slabs, 3 runs (at most 128 atoms): from 2.2 min (1 face) to 9.1 min (18 faces) on 16 vCPUs, summing to 17 min.", "r²SCAN single point, 24 runs: from 12 s (32 atoms, 36 k-points) to 15 min (160 atoms, 35 k-points, cell with vacuum) on 16 vCPUs (AMD EPYC), summing to 53 min.", "r²SCAN single point, 4 runs: from 13 s (16 atoms, 54 k-points) to 25 s (32 atoms, 6 k-points, cell with vacuum) on 4 vCPUs (AMD EPYC), summing to 68 s.", "r²SCAN relaxation in a fixed cell, 9 runs (cell with vacuum): from 20 s (32 atoms, 6 k-points, 9 steps) to 8.8 min (80 atoms, 30 k-points, 13 steps) on 16 vCPUs (AMD EPYC), summing to 23 min.", "r²SCAN single point with band energies, 4 runs (cell with vacuum): from 54 s (48 atoms, 12 k-points, bands at 29 k-points) to 6.2 min (80 atoms, 63 k-points, bands at 20 k-points) on 16 vCPUs (AMD EPYC), summing to 14 min.", "r²SCAN single point with band energies, 2 runs (16 atoms, bands at 1 k-point): 11 s (36 k-points) and 14 s (48 k-points) on 4 vCPUs (AMD EPYC).", "HSE06 single point with band energies (16 atoms, 48 k-points, bands at 2 k-points): 28 s on 16 vCPUs (AMD EPYC).", "HSE06 single point, 2 runs (cell with vacuum): 46 s (32 atoms, 6 k-points) and 2.6 min (48 atoms, 9 k-points) on 16 vCPUs (AMD EPYC).", "Together these used 30 vCPU-hours.", "These runs were for 7 cuts of its faces together."]}}